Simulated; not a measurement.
{"formula": "WRu5Ga4", "space_group": "P4/mmm", "property": "optical response and colour of a metal", "method": {"name": "r²SCAN", "program": "dft", "known_error": "In our tests on 21 metals, its reflectance near 633 nm missed the measured one by 4 percentage points in the median, but by 19 to 28 in copper, TiN and AuAl₂, and in an earlier test by 38 in VN."}, "notes": ["The spectrum is that of independent particles, without local fields or spin–orbit coupling. The free electrons' damping isn't calculated, but taken as 0.1 eV. The transitions between bands are smeared by 0.1 eV, and their lifetimes, which would smooth peaks and dips, are left out.", "A reflectance is a flat surface's at normal incidence, and the colour is that of its mirror reflection in daylight. They and ε are means over polarisations. The film is free-standing and has that mean ε, and the sunlight is AM1.5G. The sphere is far smaller than the wavelength, and a value for a range is a mean over photon energy.", "The lowest plasmon is taken as the first energy at which ε₁ rises through zero with an ε₂ under 2, or under 5 if that zero is sharp. The strongest peak of energy loss can lie far higher. Over 8 eV ε₁ often grazes zero, so the plasmon can be many eV wide, and another zero could have counted. Its energy hasn't been tested against measurement."], "structure": {"cell": {"a": 3.017, "c": 15.121}, "sites": [["W", "1a", 0, 0, 0], ["Ru", "1d", 0.5, 0.5, 0.5], ["Ru", "2h", 0.5, 0.5, 0.1034], ["Ru", "2h", 0.5, 0.5, 0.3009], ["Ga", "2g", 0, 0, 0.208], ["Ga", "2g", 0, 0, 0.4019]], "relaxed_in": "r²SCAN", "starting_structure": "a calculated one from the Alexandria database"}, "values": {"unscreened_plasma_energy_of_free_electrons_eV": 5.5, "least_unscreened_plasma_energy_over_polarisations_eV": 3.14, "polarisation_of_plasmon_and_onset": "across c", "lowest_plasmon_eV": 22.16, "interband_onset_eV": null, "reflectance_percent": {"450 nm": 48, "550 nm": 49, "633 nm": 46, "650 nm": 46}, "permittivity_at_633_nm": {"ε1": 6.5, "ε2": 17}, "interband_ε2": {"0.5 eV": 57, "0.75 eV": 37, "1 eV": 17, "1.25 eV": 14, "1.5 eV": 14, "2 eV": 17, "3 eV": 16, "5 eV": 10}, "colour_CIELAB": {"L*": 75, "a*": -3, "b*": 1, "C*": 3}, "sunlight_absorbed_by_an_opaque_piece_percent": 43, "daylight_through_a_10_nm_film_percent": 24, "width_of_hyperbolic_range_eV": 0.0, "absorption_of_a_small_sphere_in_water_um2_per_um3": {"400 to 700 nm": 12, "700 to 1350 nm": 7.5}, "mean_interband_ε2_from_800_to_2500_nm": 25}, "ground_state": {"method": "r²SCAN", "program": "dft", "energy_above_hull_meV_per_atom": 48, "magnetic_order": "none"}, "notes_on_the_results": {"notes": ["The free electrons' plasma energy is 5.50 eV (6.4 across c and 3.1 along c). The plasmon is given for light polarised across c, where the crystal conducts best. That polarisation's ε₁ first rises through zero at 1.45 eV, but with an ε₂ of 13 that is too damped to count as a plasmon. The lowest zero that is sharp, or has little loss, is the plasmon at 22.16 eV.", "Up to 8 eV, the mean ε₂ of the transitions between bands has a local peak of 19 at 2.3 eV. For light polarised across c, the ε₂ of the transitions between bands is already over 1 at 0.3 eV, the lowest energy that is looked at, so no onset is given. A clear window, in which it stays under 1 just above the plasmon, is looked for only where the plasmon lies under 5 eV.", "The absorption of a small sphere of it in water has no strong, clear peak between 0.5 and 5 eV, but rises to 52 μm² per μm³ by 5 eV. The sphere's plasmon needs ε₁ near −3.5 and a small ε₂.", "From 6.24 eV to 6.94 eV, ε₁ is negative for one polarisation and positive for another, and that is the widest of several such stretches. But to count as hyperbolic it has to be larger in size than ε₂ in both, and no such range is 0.05 eV wide. Within that stretch it comes nearest at 6.32 eV, where ε is 1.3 + 7.9i across c and −0.33 + 8.6i along c."]}, "run_times": {"this_property": ["r²SCAN single point with independent-particle optics (10 atoms, 392 k-points, 150 bands, k·p interpolation between the k-points): 1.7 min on 4 vCPUs (AMD EPYC)."]}}